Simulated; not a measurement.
{"material": "KSbO₃/PbHf₀.₂₅Ti₀.₇₅O₃ on PbHf₀.₂₅Ti₀.₇₅O₃(001)", "family": "junctions of perovskite oxides", "design": {"substrate": "PbHf0.25Ti0.75O3", "face": "001", "first": "KSbO3", "second": "PbHf0.25Ti0.75O3"}, "method": "PAW at 520 eV. Each layer is relaxed in r²SCAN as a strained bulk crystal. Its band edges are those of a dielectric-dependent hybrid, which is PBE0 with its share of exact exchange set once to the inverse of the layer's electronic permittivity in r²SCAN. r²SCAN adds the shifts from a finer k-mesh and from spin–orbit coupling. The potentials at the atoms of an r²SCAN superlattice line up the two layers, whose middles are held while the interfaces relax, and the barriers are the mean of its two interfaces'.", "check_against_measurements": {"summary": "The barrier for holes was compared with five measured junctions (Schafranek et al., 2011; Treske et al., 2015; Baniecki et al., 2017; Kim et al., 2019; Hoffmann et al., 2026), which are too few for a verdict. Two of the five are photoemission values that their authors think 0.3 and 0.4 eV too small, and two more junctions were left out since laboratories disagree. Its mean error was 0.58 eV in a value, more than the measured values' mean size of 0.34 eV, and 0.43 eV in a change between two junctions, which beats predicting no change (0.73 eV) only through one of the five. Two barriers calculated as 1.1 eV were measured as 0.16 and 0.30 eV, and one calculated as −0.54 eV as 0.15 eV. HSE06, which hadn't been chosen beforehand, did better on the same five, with 0.37 eV in a value and 0.16 eV in a change. The barrier for electrons did worse than predicting no change, with a mean error of 1.2 eV on six junctions, whose values were derived from valence offsets and gaps, or from tunnelling fits that their authors call underestimates (Kim et al., 2017 and 2019; Cho et al., 2021). Alloys and the gaps are unchecked.", "properties": {"barrier for holes": {"bar": "missed, with too few cases, an error in a change of 0.43 eV, against a bar of 0.35 and 0.73 for predicting no change, and an error in a value of 0.58 eV, against a bar of 0.17", "least_change_taken_as_resolved": "0.75 eV"}}, "failed": {"barrier for electrons": "an error in a change of 0.83 eV, against a bar of 0.13 and 0.27 for predicting no change"}}, "no_result": "A layer has next to no gap in r²SCAN, so it has no permittivity to set the hybrid by.", "run_times": ["r²SCAN relaxation of a strained layer in the DFT code, 4 runs (20 atoms): 55 to 153 s each on 16 vCPUs (AMD EPYC, Intel Xeon).", "r²SCAN bands and permittivity of a strained layer in the DFT code, with no result: 9 s on 16 vCPUs (Intel Xeon).", "r²SCAN bands and permittivity of a strained layer in the DFT code (20 atoms): 207 s on 16 vCPUs (Intel Xeon).", "r²SCAN relaxation of the superlattice (120 atoms): 599 s on 16 vCPUs (Intel Xeon)."]}